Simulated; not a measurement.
{"series": "Core levels of the products of the adsorption of the compounds MF3 on bare hexagonal La₂O₃(0001)", "what_changes": "the central atom M", "about": "These values are gathered from the members' own records, and the series may have further members that aren't given here. A pair of members is compared in the methods that have both. The methods disagree on it if two put it in opposite orders, each by more than any stated margin, and it's otherwise too close to tell if one is within that margin. Signs are counted likewise. A percentage is null where the mean size is within the margin. Agreement between methods doesn't show that they're right.", "quantities": [{"quantity": "F 1s binding energy from the clean face's vacuum level, in eV", "methods_and_checks": ["Plane-wave PAW DFT in VASP 6.6.1, as the difference of total energies with and without a core hole, corrected on a surface for the hole's periodic images. Each functional takes the same structure, which r²SCAN+rVV10 in our DFT code relaxed, mostly from a learned potential's proposal. Each element's binding energies are tied to one measured line, so the functionals' agreement on their size shows little, and it's their changes between members that test them. The runs have a frozen core, and on our test molecules r²SCAN's 2p shifts of Al, Si, P and S were on average 6 to 7% larger than all-electron PySCF's, by up to 0.6 eV, and some metals' were off by as large a share or more. A small shift whose initial- and final-state parts nearly cancel can be off by a larger one. A member with unlike atoms of an element gives the sort that its note names. Unless the quantity names an element, that atom can be of another element from one member to the next, as the one that binds comes first. Outside metals each face has its own zero, its vacuum level, so a change of binding energy between faces includes that of their potentials, and spectra wouldn't show it as it stands. Members can differ in their site and coverage, and their own records have the known errors."], "members": [{"member": "NF3", "note": "1s of F, bonded to 3 La of the surface; the mean of 2 at 688.09 and 1 at 689.14 in r²SCAN; its own record has a doubt; its sort is unchecked against measurements. At least one line's energy was slow to settle, as La₂O₃'s is without a hole too.", "r²SCAN": 688.44, "HSE06": 688.39, "PBEsol": 688.47}, {"member": "ClF3", "note": "1s of F, bonded to 3 La of the surface; its own record has a doubt; its sort is unchecked against measurements. Its energy was slow to settle, as La₂O₃'s is without a hole too.", "r²SCAN": 688.11, "HSE06": 688.03, "PBEsol": 688.17}], "agreement": {"margin": 0.1, "all methods": {"on_each_member's_sign": {"agree": 2, "disagree": 0}, "on_each_pair's_order": {"agree": 1, "disagree": 0}}, "HSE06 against r²SCAN": {"on_each_member's_sign": {"agree": 2, "disagree": 0}, "on_each_pair's_order": {"agree": 1, "disagree": 0}, "mean_difference": -0.065, "mean_absolute_difference_as_percent_of_the_mean_size": 0.0, "mean_absolute_difference_in_changes_between_members_as_percent_of_their_mean_size": 9.1}, "PBEsol against r²SCAN": {"on_each_member's_sign": {"agree": 2, "disagree": 0}, "on_each_pair's_order": {"agree": 1, "disagree": 0}, "mean_difference": 0.045, "mean_absolute_difference_as_percent_of_the_mean_size": 0.0, "mean_absolute_difference_in_changes_between_members_as_percent_of_their_mean_size": 9.1}}}, {"quantity": "shift of the named atom's line from the free molecule's, in eV", "methods_and_checks": ["Plane-wave PAW DFT in VASP 6.6.1, as the difference of total energies with and without a core hole, corrected on a surface for the hole's periodic images. Each functional takes the same structure, which r²SCAN+rVV10 in our DFT code relaxed, mostly from a learned potential's proposal. Each element's binding energies are tied to one measured line, so the functionals' agreement on their size shows little, and it's their changes between members that test them. The runs have a frozen core, and on our test molecules r²SCAN's 2p shifts of Al, Si, P and S were on average 6 to 7% larger than all-electron PySCF's, by up to 0.6 eV, and some metals' were off by as large a share or more. A small shift whose initial- and final-state parts nearly cancel can be off by a larger one. A member with unlike atoms of an element gives the sort that its note names. Unless the quantity names an element, that atom can be of another element from one member to the next, as the one that binds comes first. Outside metals each face has its own zero, its vacuum level, so a change of binding energy between faces includes that of their potentials, and spectra wouldn't show it as it stands. Members can differ in their site and coverage, and their own records have the known errors."], "members": [{"member": "NF3", "note": "1s of F, bonded to 3 La of the surface; the mean of 2 at -6.71 and 1 at -5.66 in r²SCAN; counted from free NF3's F bonded to N; its own record has a doubt; its sort is unchecked against measurements. At least one line's energy was slow to settle, as La₂O₃'s is without a hole too.", "r²SCAN": -6.36, "HSE06": -6.46, "PBEsol": -6.3}, {"member": "ClF3", "note": "2p3/2 of Cl in ClF, bonded to F, and to La of the surface; counted from free ClF3's Cl bonded to 3 F; its own record has a doubt; its sort is unchecked against measurements. Its energy was slow to settle, as La₂O₃'s is without a hole too.", "r²SCAN": -7.53, "HSE06": -7.15, "PBEsol": -7.43}], "agreement": {"margin": 0.1, "all methods": {"on_each_member's_sign": {"agree": 2, "disagree": 0}, "on_each_pair's_order": {"agree": 1, "disagree": 0}}, "HSE06 against r²SCAN": {"on_each_member's_sign": {"agree": 2, "disagree": 0}, "on_each_pair's_order": {"agree": 1, "disagree": 0}, "mean_difference": 0.14, "mean_absolute_difference_as_percent_of_the_mean_size": 3.5, "mean_absolute_difference_in_changes_between_members_as_percent_of_their_mean_size": 41.0}, "PBEsol against r²SCAN": {"on_each_member's_sign": {"agree": 2, "disagree": 0}, "on_each_pair's_order": {"agree": 1, "disagree": 0}, "mean_difference": 0.08, "mean_absolute_difference_as_percent_of_the_mean_size": 1.2, "mean_absolute_difference_in_changes_between_members_as_percent_of_their_mean_size": 3.4}}}, {"quantity": "shift from the substrate's own line, of a surface atom that the species has changed, in eV", "methods_and_checks": ["Plane-wave PAW DFT in VASP 6.6.1, as the difference of total energies with and without a core hole, corrected on a surface for the hole's periodic images. Each functional takes the same structure, which r²SCAN+rVV10 in our DFT code relaxed, mostly from a learned potential's proposal. Each element's binding energies are tied to one measured line, so the functionals' agreement on their size shows little, and it's their changes between members that test them. The runs have a frozen core, and on our test molecules r²SCAN's 2p shifts of Al, Si, P and S were on average 6 to 7% larger than all-electron PySCF's, by up to 0.6 eV, and some metals' were off by as large a share or more. A small shift whose initial- and final-state parts nearly cancel can be off by a larger one. A member with unlike atoms of an element gives the sort that its note names. Unless the quantity names an element, that atom can be of another element from one member to the next, as the one that binds comes first. Outside metals each face has its own zero, its vacuum level, so a change of binding energy between faces includes that of their potentials, and spectra wouldn't show it as it stands. Members can differ in their site and coverage, and their own records have the known errors."], "members": [{"member": "NF3", "note": "1s of surface O bonded to N of the species; its own record has a doubt; its sort is unchecked against measurements. Its energy was slow to settle, as La₂O₃'s is without a hole too.", "r²SCAN": 4.25, "HSE06": 4.72, "PBEsol": 3.97}, {"member": "ClF3", "note": "1s of surface O bonded to O and 4 La; its own record has a doubt; its sort is unchecked against measurements. Its energy was slow to settle, as La₂O₃'s is without a hole too.", "r²SCAN": 3.03, "HSE06": 3.15, "PBEsol": 2.92}], "agreement": {"margin": 0.1, "all methods": {"on_each_member's_sign": {"agree": 2, "disagree": 0}, "on_each_pair's_order": {"agree": 1, "disagree": 0}}, "HSE06 against r²SCAN": {"on_each_member's_sign": {"agree": 2, "disagree": 0}, "on_each_pair's_order": {"agree": 1, "disagree": 0}, "mean_difference": 0.295, "mean_absolute_difference_as_percent_of_the_mean_size": 8.1, "mean_absolute_difference_in_changes_between_members_as_percent_of_their_mean_size": 28.7}, "PBEsol against r²SCAN": {"on_each_member's_sign": {"agree": 2, "disagree": 0}, "on_each_pair's_order": {"agree": 1, "disagree": 0}, "mean_difference": -0.195, "mean_absolute_difference_as_percent_of_the_mean_size": 5.4, "mean_absolute_difference_in_changes_between_members_as_percent_of_their_mean_size": 13.9}}}]}